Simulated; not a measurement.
{"formula": "Sm2Co(SO4)2(TeO3)2", "space_group": "P-1", "property": "band gap", "method": {"name": "HSE06, without phonons or spin–orbit coupling, but for the values that name the coupling", "program": "our DFT code", "known_error": "In our tests on 44 magnetic insulators of 3d metals, HSE06 missed the measured gap, mostly an edge of absorption, by 0.7 eV on average, and was usually too wide."}, "notes": ["The least direct gap is taken within one spin.", "HSE06's band edges were sought on its k-mesh, at points where the ground state's bands lie at or near their edges, and where its own levels pointed to a narrower gap. So a place that symmetry doesn't fix is usually taken from those bands, and is only rough.", "Real 4f levels can lie within the gap, and absorb light below it.", "Excitations within a partly filled d shell can absorb light far below this gap.", "That is with the moments along c, and is only an estimate, since a magnet's band edges may be other states in the two methods.", "Coordinates of k are in the reciprocal axes of the conventional cell.", "The remaining notes are on the crystal's structure and ground state.", "Sm is calculated as trivalent, with its 4f electrons held in the core, so their moment and levels are left out. Its PAW file is pslibrary's, regenerated with an added f projector that was set by agreement with VASP.", "Sm's empty 4f level may really lie below the conduction band, and narrow the gap.", "VASP's runs for spin–orbit coupling didn't start from the ground state's filling of the orbitals, and with a U they may have ended in others.", "The ground state's values with spin–orbit coupling are our DFT code's without it, plus the changes that VASP finds in r²SCAN+U, since our DFT code can't add it with our PAW files that hold 4f electrons in the core.", "r²SCAN+U can choose the wrong magnetic order, or give one to a crystal that really has none."], "caution": "The crystal's structure or ground state is in some doubt; see the notes after the results.", "structure": {"cell": {"a": 5.333, "b": 7.908, "c": 8.184, "alpha": 64.69, "beta": 72.67, "gamma": 86.44}, "sites": [["Sm", "2i", 0.0861, 0.2503, 0.5179], ["Co", "1a", 0, 0, 0], ["Te", "2i", 0.4808, 0.7313, 0.1572], ["S", "2i", 0.2239, 0.7528, 0.7519], ["O", "2i", 0.0791, 0.5945, 0.7616], ["O", "2i", 0.1234, 0.778, 0.9273], ["O", "2i", 0.1789, 0.9213, 0.5875], ["O", "2i", 0.2524, 0.9234, 0.1646], ["O", "2i", 0.2535, 0.5655, 0.3926], ["O", "2i", 0.2798, 0.1913, 0.7556], ["O", "2i", 0.4928, 0.2752, 0.2827]], "relaxed_in": "r²SCAN+U (U = 2.3 eV on Co)", "starting_structure": "a calculated one from the Materials Project"}, "values": {"band_gap_eV": 4.69, "gap_type": "indirect", "valence_top_at": "zone-boundary point k = (0.5, 0, 0.5)", "conduction_bottom_at": "Γ", "least_direct_gap_eV": 4.76, "least_direct_gap_at": "near k = (0.11, 0.11, 0.26)", "band_gap_with_spin_orbit_eV": 4.68, "sizes_of_the_largest_moments_within_atomic_spheres_μB": {"Co": 2.63}}, "ground_state": {"method": "r²SCAN+U", "program": "our DFT code", "energy_above_hull_meV_per_atom": 0, "band_gap_eV": 3.64, "band_gap_with_spin_orbit_eV": 3.62, "magnetic_order_without_4f_moments": "ferromagnetic", "kind_of_order_is_decided_in_this_method": false}, "notes_on_the_results": {"notes": ["Both edges belong to the minority spin.", "The gap with spin–orbit coupling is HSE06's, less the 0.01 eV that the coupling takes from the gap in VASP's r²SCAN+U on this structure.", "The remaining notes are on the crystal's structure and ground state.", "The magnetic order is undecided, since the lowest states are too close to rank with confidence.", "The gap depends on the order: in r²SCAN+U and on the same k-points, another state, with opposed spins and no net moment, has a gap that is 0.08 eV wider."]}, "run_times": {"this_property": ["Our DFT code, HSE06 single point with band energies (21 atoms, 24 k-points, bands at 6 k-points, spin-polarised): 10 min on 16 vCPUs (AMD EPYC)."]}}